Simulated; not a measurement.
{"formula": "KTlO", "space_group": "C2/m", "property": "dielectric response", "method": {"name": "r²SCAN perturbation theory, at 0 K", "program": "our DFT code", "known_error": "In our tests against measurements, in r²SCAN, electronic permittivities of main-group and closed-shell compounds were typically 4% too high (65 crystals), and static ones under 20 were 4% off (85, mostly measured at room temperature)."}, "notes": ["In our tests on crystals that have gaps under 1.5 eV and no Pb or Bi, the electronic permittivity was up to 40% off.", "The indices and the reflectance, at normal incidence, hold well below the gap and above the vibrations, and the polarisability is by Clausius and Mossotti's relation. A single permittivity is a mean over directions, and the single index and the reflectance follow from the mean electronic permittivity. The principal indices are listed lowest first, and the birefringence is their spread.", "Tensors have x along a and y in the plane of a and b, and a Born tensor is that of the atom at its site's listed position, with a row for each direction of the field.", "The listed frequencies are harmonic, at Γ and transverse, with each degenerate set given once. Stability away from Γ wasn't calculated.", "The values leave out spin–orbit coupling.", "The remaining notes are on the crystal's structure and ground state.", "The gap in r²SCAN is typically 20 to 30% too narrow, by our tests."], "caution": "Some of these results are doubtful; see the notes after them.", "structure": {"cell": {"a": 12.985, "b": 3.622, "c": 6.254, "beta": 106.86}, "sites": [["K", "4i", 0.1299, 0, 0.3473], ["Tl", "4i", 0.3621, 0, 0.1519], ["O", "4i", 0.2503, 0, 0.7837]], "relaxed_in": "r²SCAN", "starting_structure": "a measured one from the Crystallography Open Database"}, "values": {"static_permittivity": 9.56, "electronic_permittivity": 4.62, "ionic_permittivity": 4.94, "refractive_index": 2.15, "principal_refractive_indices": [2.004, 2.176, 2.259], "birefringence": 0.256, "reflectance_below_the_gap": 0.133, "electronic_polarisability_Å3_per_formula_unit": 9.18, "static_permittivity_tensor": [[7.02, 0, 0.32], [0, 12.9, 0], [0.32, 0, 8.72]], "electronic_permittivity_tensor": [[4.51, 0, 0.34], [0, 5.1, 0], [0.34, 0, 4.24]], "born_charges_e": [{"site": "K", "mean": 1.19, "tensor": [[1.1, 0, -0.17], [0, 1.05, 0], [-0.21, 0, 1.41]]}, {"site": "Tl", "mean": 1.22, "tensor": [[1.12, 0, 0.59], [0, 1.77, 0], [0.5, 0, 0.76]]}, {"site": "O", "mean": -2.4, "tensor": [[-2.22, 0, -0.42], [0, -2.82, 0], [-0.29, 0, -2.17]]}], "infrared_active_frequencies_cm-1": [92, 112, 147, 222, 269, 369], "permittivity_that_each_adds": [0.06, 0.37, 0.5, 2.55, 0.75, 0.71], "other_optical_frequencies_cm-1": [53, 61, 94, 94, 127, 163, 236, 278, 339], "highest_polar_longitudinal_frequency_cm-1": 446}, "ground_state": {"method": "r²SCAN", "program": "our DFT code", "energy_above_hull_meV_per_atom": 0, "magnetic_order": "none"}, "repeats": [{"of": "the dielectric response", "report": ["VASP calculated the response to a field from finite fields, and the vibrations at Γ from displacements in r²SCAN, for the crystal as our DFT code relaxed it.", "Electronic permittivity ε∞, with the ions held: 5.10 along b, and from 4.01 to 4.74 in the plane of a and c, with a mean of 4.62. Well below the gap and above the vibrations, the mean gives a refractive index of 2.149, and the birefringence is 0.256. Light that passes straight through the layers has indices of 2.016 and 2.258, which differ by 0.242.", "Born charges in e, as means over directions: K +1.18 (principal values +1.01, +1.05 and +1.49), Tl +1.22 (principal values +0.38, +1.52 and +1.78), O −2.41 (principal values −2.82, −2.55 and −1.84).", "Static permittivity, with the ions free and the cell held: 12.8 along b, and from 6.97 to 8.77 in the plane of a and c, with a mean of 9.53. For a field straight across the layers it is 7.35. Of the 4.91 that the ions add to the mean, 2.54 comes from the vibration at 223 cm⁻¹ (kinetic energy 90% O), 0.74 from that at 270 cm⁻¹ (93% O) and 0.71 from that at 370 cm⁻¹ (94% O). The lowest vibration that adds 0.1 or more is at 112 cm⁻¹ (84% K and 15% Tl), and adds 0.37. The polar vibrations' mean frequency, weighted by what each adds and taken over inverse squares, is 202 cm⁻¹.", "Optical vibrations at Γ, without the longitudinal shift, in cm⁻¹: 52, 61, 92*, 94, 94, 112*, 127, 146*, 162, 223*, 237, 270*, 278, 340, 370*. Those marked * are infrared-active. The lowest one's kinetic energy is 94% Tl, and the highest one's 94% O. With the field that a long polar wave brings, the highest frequency in any direction is 446 cm⁻¹.", "VASP's response to a field is on a fixed k-mesh, and unlike our DFT code's has no test of its own error. We set its finite fields up to 2.5 times as strong as those from which VASP warns of tunnelling."]}], "notes_on_the_results": {"notes": ["The k-mesh may be coarse for the vibrations. It wasn't refined further, since a small error in their forces would change the static permittivity by under 4%.", "Light that passes straight through the layers has indices of 2.017 and 2.259, which differ by 0.242.", "For a field straight across the layers the static permittivity is 7.34. Of the 4.94 that the ions add to the mean permittivity, 2.55 comes from the vibration at 222 cm⁻¹ (kinetic energy 90% O), 0.75 from that at 269 cm⁻¹ (93% O) and 0.71 from that at 369 cm⁻¹ (94% O). The lowest vibration that adds 0.1 or more is at 112 cm⁻¹ (84% K and 15% Tl), and adds 0.37. The polar vibrations' mean frequency, weighted by what each adds and taken over inverse squares, is 202 cm⁻¹. That leaves out those under 112 cm⁻¹, which together add only 0.06.", "The lowest optical vibration's kinetic energy is 94% Tl, and the highest one's 94% O.", "The structure's symmetry forbids piezoelectricity."]}, "run_times": {"this_property": ["Our DFT code, r²SCAN DFPT Γ-point phonons, permittivity and Born charges with their ground state (6 atoms, 120 k-points, further k-points of its own for the field's response): 19 s on 16 vCPUs (AMD EPYC)."]}}